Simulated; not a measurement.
{"formula": "FeCoPt3", "space_group": "P2_1/m", "property": "orbital make-up of the electronic states", "method": {"name": "r²SCAN, with Löwdin's projections of the states", "program": "our DFT code", "known_error": "In our tests on 61 crystals, our DFT code and VASP agreed within 0.05 eV on a centre and 1 point on a share nine times in ten, but another choice of orbitals often changes a share by 10 to 60% of itself, and typically moves a centre by 0.1 eV, or by 0.3 for an early metal's d and 0.7 for a metal's p."}, "notes": ["Our DFT code projects the states on free atoms' orbitals, made orthogonal by Löwdin's method, and our own script averages over energy, so counts and shares are approximate.", "A shell's centre is the mean energy of the middle 80% of its filled states, over all its element's atoms, and its marks are the means around their 10% and 90% points. Its count includes its share of the bonds, so a formally empty shell has one too.", "Energies are from the Fermi level, and states are counted down to −12 eV. A shell may have gaps between its marks, so its centre is a mean and needn't be a level. Weight in a distant band can pull a mark far out, and the centre too.", "Densities of states are of both spins, and are converged to about 5%, except beside narrow peaks and in dips. Those at the Fermi level are averaged over about 0.1 eV, so beside a steep edge they take in its tail.", "The rest of the states lies in shells that aren't named, such as most elements' outer s, or in no orbital, as between the atoms. Most metals' empty p shells aren't projected on, so their neighbours' counts and shares take in part of that weight.", "These states are calculated without spin–orbit coupling, which would split Pt 5d.", "The remaining notes are on the crystal's structure and ground state.", "r²SCAN puts the magnetic metals Cr, Fe and Co too low in energy beside many of their compounds, so one that has been made can seem unstable, most of all where that element is among its competing phases.", "r²SCAN can give a metal moments that are too large, or that the real one lacks, and can choose the wrong order."], "structure": {"cell": {"a": 4.702, "b": 4.388, "c": 7.164, "beta": 108.86}, "sites": [["Fe", "2e", 0.2306, 0.25, 0.2978], ["Co", "2e", 0.6194, 0.25, 0.0966], ["Pt", "2e", 0.0492, 0.25, 0.9059], ["Pt", "2e", 0.4489, 0.25, 0.7117], ["Pt", "2e", 0.8259, 0.25, 0.4873]], "relaxed_in": "r²SCAN", "starting_structure": "a calculated one from the Alexandria database"}, "values": {"filled_shells": {"Fe 3d": {"electrons_per_atom": 6.5, "centre_eV": -3.63, "lower_mark_eV": -5.8, "upper_mark_eV": -1.0}, "Co 3d": {"electrons_per_atom": 7.7, "centre_eV": -2.72, "lower_mark_eV": -5.1, "upper_mark_eV": -0.7}, "Pt 5d": {"electrons_per_atom": 9.0, "centre_eV": -3.7, "lower_mark_eV": -6.2, "upper_mark_eV": -1.1}}, "states_at_the_fermi_level_per_eV_per_atom": 0.41, "mean_states_per_eV_per_atom_in_ranges_from_the_fermi_level": {"−1.5 to 0 eV": 1.07, "−0.3 to 0 eV": 0.44, "0 to 0.3 eV": 0.5, "0 to 1.5 eV": 0.94}, "shares_at_the_fermi_level_percent": {"Pt 5d": 41, "Co 3d": 28, "Fe 3d": 10, "the rest": 21}, "states_at_the_fermi_level_per_eV_per_atom_of_its_element": {"Fe 3d": 0.21, "Co 3d": 0.58, "Pt 5d": 0.28}}, "ground_state": {"method": "r²SCAN", "program": "our DFT code", "energy_above_hull_meV_per_atom": 53, "magnetic_order": "ferromagnetic"}, "notes_on_the_results": {"notes": ["Within 1.5 eV of the Fermi level the density of states, per eV and atom and averaged over about 0.1 eV, is highest (1.52) at −0.70 eV. Within 1.5 eV of the Fermi level it is lowest (0.40) at −0.10 eV."]}, "run_times": {"this_property": ["Our DFT code, r²SCAN single point with density of states (10 atoms, 384 k-points, 2,250-point k-mesh for the density of states, spin-polarised): 2.0 min on 16 vCPUs (Intel Xeon)."]}}